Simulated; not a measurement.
{"material": "amorphous Si₇₅K₂₅ oxide", "nominal_atomic_percent": {"K": 9.52, "O": 61.9, "Si": 28.57}, "how_its_cells_were_made": "The learned potential PET-MAD-S 1.6 cooled 6 melts of about 101 atoms (starting temperature 4100 to 4300 K) at 90 to 95 K/ps, with its pressure corrected to DFT's, to 45% of their starting temperature, and then to 300 K in a few ps. VASP, in r²SCAN+rVV10 without spin, then relaxed each glass's atoms and volume at 0 K. Springs kept the hot anions from pairing. So fast a quench leaves more disorder than a real glass has, and the composition may really crystallise or unmix.", "cell": "Number 1 of 6. One cell's values scatter about the glass's.", "atoms_in_the_cell": {"K": 10, "O": 63, "Si": 29}, "structure": {"method": "A learned potential's quench, last relaxed in r²SCAN+rVV10 by our DFT code.", "cubic_cell_side_angstrom": 11.857, "positions_angstrom": {"K": [[4.46, 7.33, 3.22], [0.36, 6.53, 9.5], [8.7, 6.9, 2.08], [0.99, 10.74, 4.91], [4.12, 11.76, 8.09], [1.39, 7.66, 6.74], [8.46, 5.95, 6.18], [7.64, 11.48, 1.06], [4.98, 7.66, 7.9], [7.84, 9.74, 6.81]], "O": [[3.42, 2.98, 11.12], [2.75, 5.63, 11.37], [2.6, 11.11, 2.65], [2.54, 9.42, 8.73], [11.38, 5.63, 6.97], [5.1, 6.79, 0.55], [3.86, 7.9, 10.41], [8.59, 1.31, 10.3], [2.76, 0.41, 0.33], [7.65, 7.52, 8.12], [5.32, 9.78, 6.4], [10.57, 3.41, 5.63], [0.18, 11.53, 7.71], [9.84, 1.9, 3.52], [11.45, 3.58, 2.47], [1.6, 3.82, 0.93], [11.04, 1.1, 9.67], [9.38, 3.74, 10.71], [1.24, 3.83, 10.11], [4.1, 10.58, 10.54], [5.9, 1.22, 5.45], [3.57, 2.35, 4.97], [8.37, 1.92, 5.67], [5.51, 3.51, 0.64], [6.78, 6.05, 3.88], [5.62, 2.9, 9.81], [9.43, 6.04, 9.54], [2.84, 6.0, 8.25], [4.82, 10.84, 1.2], [2.99, 3.29, 8.14], [11.3, 9.09, 11.55], [9.36, 8.54, 9.93], [6.57, 3.86, 5.38], [8.84, 3.94, 1.97], [5.1, 4.63, 7.71], [9.76, 3.82, 8.06], [2.05, 9.28, 11.53], [6.64, 2.48, 7.57], [10.43, 10.02, 6.2], [0.55, 11.09, 1.05], [1.72, 1.35, 9.11], [4.7, 0.72, 3.17], [5.27, 5.62, 10.37], [0.77, 11.04, 10.27], [10.66, 0.77, 5.82], [1.3, 1.55, 2.28], [4.5, 4.64, 3.86], [4.83, 9.98, 3.71], [3.68, 11.61, 5.39], [6.59, 3.51, 2.85], [7.6, 2.4, 0.44], [7.44, 4.54, 8.98], [8.81, 9.19, 0.7], [7.36, 7.16, 10.8], [1.99, 3.83, 3.55], [10.09, 1.98, 0.78], [0.38, 3.14, 7.68], [2.95, 9.0, 5.23], [3.0, 4.72, 5.94], [9.41, 11.7, 8.09], [9.64, 10.94, 10.71], [7.28, 5.2, 0.59], [5.16, 1.0, 11.41]], "Si": [[6.88, 2.39, 5.98], [6.16, 4.6, 3.96], [4.08, 6.49, 11.1], [6.37, 6.14, 11.52], [4.2, 11.63, 11.76], [10.59, 11.39, 6.92], [5.0, 2.64, 11.27], [9.68, 9.39, 11.28], [10.01, 2.87, 2.2], [3.26, 3.89, 4.58], [7.12, 3.71, 1.33], [9.02, 4.49, 9.32], [4.2, 9.95, 5.32], [4.25, 11.08, 2.7], [3.45, 4.75, 7.54], [1.14, 3.18, 2.33], [9.89, 2.02, 5.15], [6.13, 3.69, 8.53], [2.28, 4.05, 11.36], [8.99, 2.37, 11.47], [11.06, 4.1, 7.06], [9.64, 0.28, 9.64], [8.38, 7.33, 9.5], [0.66, 10.12, 11.58], [1.76, 0.16, 1.58], [1.55, 2.94, 8.76], [4.46, 1.03, 4.76], [0.5, 0.3, 9.17], [3.05, 9.31, 10.2]]}}, "density": {"method": "The volume that VASP's r²SCAN+rVV10 gave after the learned potential's quench.", "known_error": "It was 4% from the measured density (root mean square) in 45 oxide glasses and dense films.", "g_per_cm3": 2.2}, "thermal_conductivity": {"method": "Calculated by the harmonic theory of Allen and Feldman, in r²SCAN+rVV10 without spin, by our plane-wave PAW DFT code. That relaxed the cell's atoms again at its volume, to 0.003 eV/Å, and found its force constants by perturbation theory, at 500 eV and Γ. They were interpolated to 4×4×4 wavevectors, with the long-ranged forces of the Born charges. A mode's diffusivity sums its couplings to the others by the heat flux, and we gave that sum's delta function a Gaussian's standard deviation of 1.3 meV, which is four spacings of the lower half of the modes. The modes have Bose–Einstein statistics, and the structure is frozen at every temperature. Anharmonicity, the long free paths of sound waves, any electrons' heat and a film's interfaces are left out.", "known_error": "It usually reads low, and it failed its check on films. For about 55 bulk oxide glasses at room temperature, it gave a median 0.8 of the measured value, and 0.65 to 1.1 for eight in ten. About a quarter of those were measured as diffusivities, which we multiplied by our own heat capacities. For 19 oxide and nitride films the median was 0.8 too, but that range was 0.5 to 1.6, and it predicted the changes between one laboratory's films no better than assuming none. In–Zn and In–Ga–Zn oxides read 0.45 to 0.75, and no oxide of Hf or Zr could be checked. Other temperatures are nearly unchecked, and the cold values can be much lower still, as Si₃N₄'s was at 100 K.", "cautions": ["Some of these results are doubtful; see the notes after them."], "at_300_k_w_per_m_k": 0.728, "along_x_y_and_z_at_300_k_w_per_m_k": [0.78, 0.607, 0.797], "by_temperature_w_per_m_k": {"100 K": 0.397, "150 K": 0.529, "200 K": 0.618, "250 K": 0.681, "300 K": 0.728, "400 K": 0.792, "500 K": 0.833, "600 K": 0.859}, "notes_on_the_results": {"cautions": ["In this cell, some interpolated modes away from Γ are imaginary, and are left out."]}}, "dielectric_response": {"method": "Perturbation theory in r²SCAN+rVV10 by our DFT code, on a shifted 2×2×2 mesh, with the ions' part from the harmonic modes at Γ. One soft mode can dominate that part in a cell.", "known_error": "These weren't themselves checked against measurements. In 356 oxide cells both constants were a median 2% above those of a method in VASP, whose static constant erred by about 25% against measured oxides. That one was 1.6 to 1.8 times too high for five of nine films with much La or Zr, and only 0.4 to 0.6 of the four highest measured constants, those of Nb₂O₅, SrTa₂O₆, LaLuO₃ and a bismuth borate.", "electronic_dielectric_constant": 2.13, "static_dielectric_constant": 5.14, "mean_born_charges_e": {"K": 1.16, "O": -1.6, "Si": 3.06}}, "run_times": ["r²SCAN+rVV10 relaxation, perturbation theory with a field and Allen–Feldman sums in our DFT code (102 atoms): 596 s on 16 vCPUs (AMD EPYC)."]}